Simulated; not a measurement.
{"formula": "Y8SnGe3Te4", "space_group": "R-3m", "property": "optical response and colour of a metal", "method": {"name": "r²SCAN+rVV10", "program": "dft", "known_error": "In our tests on 21 metals, its reflectance near 633 nm missed the measured one by 4 percentage points in the median, but by 19 to 28 in copper, TiN and AuAl₂, and in an earlier test by 38 in VN."}, "notes": ["The spectrum is that of independent particles, without local fields or spin–orbit coupling. The free electrons' damping isn't calculated, but taken as 0.1 eV. The transitions between bands are smeared by 0.1 eV, and their lifetimes, which would smooth peaks and dips, are left out.", "A reflectance is a flat surface's at normal incidence, and the colour is that of its mirror reflection in daylight. They and ε are means over polarisations. The film is free-standing and has that mean ε, and the sunlight is AM1.5G. The sphere is far smaller than the wavelength, and a value for a range is a mean over photon energy."], "caution": "Some of these results are doubtful; see the notes after them.", "values": {"unscreened_plasma_energy_of_free_electrons_eV": null, "polarisation_of_plasmon_and_onset": "none, as they are those of the mean ε", "lowest_plasmon_eV": null, "interband_onset_eV": null, "reflectance_percent": {"450 nm": 34, "550 nm": 36, "633 nm": 39, "650 nm": 39}, "permittivity_at_633_nm": {"ε1": 5.7, "ε2": 11}, "interband_ε2": {"0.5 eV": 11, "0.75 eV": 10, "1 eV": 13, "1.25 eV": 14, "1.5 eV": 14, "2 eV": 11, "3 eV": 9.1, "5 eV": 9.8}, "colour_CIELAB": {"L*": 67, "a*": 1, "b*": 3, "C*": 3}, "sunlight_absorbed_by_an_opaque_piece_percent": 61, "daylight_through_a_10_nm_film_percent": 40, "width_of_hyperbolic_range_eV": 0.0, "absorption_of_a_small_sphere_in_water_um2_per_um3": {"400 to 700 nm": 14, "700 to 1350 nm": 5.5}, "mean_interband_ε2_from_800_to_2500_nm": 12}, "structure": {"cell": {"a": 8.539, "c": 21.316}, "sites": [["Y", "6c", 0, 0, 0.2606], ["Y", "18h", 0.1624, 0.8376, 0.5919], ["Sn", "3a", 0, 0, 0], ["Ge", "9e", 0.5, 0, 0], ["Te", "3b", 0, 0, 0.5], ["Te", "9d", 0.5, 0, 0.5]], "relaxed_in": "r²SCAN+rVV10", "starting_structure": "a calculated one from the Alexandria database"}, "ground_state": {"method": "r²SCAN+rVV10", "program": "dft", "energy_above_hull_meV_per_atom": 12, "magnetic_order": "none"}, "notes_on_the_results": {"notes": ["In this method it is a semimetal, whose few free carriers depend on how the Fermi level is smeared. Their plasma energy comes out about 1.3 eV (1.3 across c and 1.4 along c), which is too rough to count as a value, and the plasmon gets none either.", "Up to 8 eV, the mean ε₂ of the transitions between bands has local peaks of 14 at 1.3 eV and 10 at 4.8 eV. It is already over 1 at 0.3 eV, the lowest energy that is looked at, so no onset is given.", "The absorption of a small sphere of it in water has no strong, clear peak between 0.5 and 5 eV, but rises to 43 μm² per μm³ by 5 eV. The sphere's plasmon needs ε₁ near −3.5 and a small ε₂.", "From 5.24 eV to 6.40 eV, ε₁ is negative for one polarisation and positive for another. But to count as hyperbolic it has to be larger in size than ε₂ in both, and no such range is 0.05 eV wide. Within that stretch it comes nearest at 6.12 eV, where ε is −1.1 + 7.2i across c and 0.58 + 6.9i along c.", "The remaining notes are on the crystal's structure and ground state.", "The ground state's bands, in r²SCAN+rVV10, touch or overlap only slightly, and that functional can close a real gap."]}, "run_times": {"this_property": ["r²SCAN+rVV10 single point with independent-particle optics (16 atoms, 5×5×5 k-mesh, 266 bands, k·p interpolation between the k-points): 56 s on 16 vCPUs (AMD EPYC)."]}}